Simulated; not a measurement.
{"formula": "K3Ba2F8", "space_group": "Cmmm", "property": "relaxed structure and formation energy", "method": {"name": "r²SCAN", "program": "dft", "known_error": "On oxides and halides in our tests, it missed measured formation enthalpies by 0.07 eV per atom and volumes by 1% on average. Its competing phases and elements may have used any of our builds. Put on one zero, their energies agreed within 0.13 meV per atom in nine of ten, but about one magnetic run in fifty ended in another state."}, "notes": ["A learned potential took the relaxation's first steps, and DFT finished it. No distortion of lower symmetry was looked for, except any that an order of spins or orbitals brings, so the crystal may be unstable against one.", "The hull is built from a list of measured and predicted phases of these elements, in the same method. Most of those were relaxed by a learned potential and then loosely by DFT, which in a few left the potential's cell as it was.", "The states at the Fermi level are averaged over about 0.1 eV.", "A label such as K1 counts that element's sites, in the structure's order.", "The formation energy is relative to bcc K, bcc Ba and F₂ molecules.", "Our list of phases has no other structure of this formula, so none was compared.", "r²SCAN can give a metal moments that are too large, or that the real one lacks, and can choose the wrong order."], "caution": "Some of these results are doubtful; see the notes after them.", "values": {"formation_energy_eV_per_atom": -3.223, "energy_above_hull_meV_per_atom": 81, "cohesive_energy_eV_per_atom": 4.27, "band_gap_eV": 0.0, "states_at_fermi_level_per_eV_per_atom": 0.58, "unenhanced_sommerfeld_coefficient_mJ_per_K2_per_mol_of_atoms": 1.37, "density_g_per_cm3": 3.67, "volume_Å3_per_atom": 18.95, "magnetic_order": "ferromagnetic", "kind_of_order_is_decided_in_this_method": false, "net_moment_μB_per_formula_unit": 1.0, "dimensions_of_bonding": 3, "is_polar": false, "nearest_neighbours_Å": {"Ba–F": 2.57, "K–F": 2.57}, "neighbours": {"K1": "8 F (4 at 2.64 and 4 at 2.71 Å) [KF₈ cube]", "K2": "8 F (2 at 2.57, 4 at 2.76 and 2 at 2.92 Å) [KF₈ cube]", "Ba": "8 F (2 at 2.57, 4 at 2.71 and 2 at 2.83 Å) [BaF₈ cube]", "F1": "4 K (2 at 2.71 and 2 at 2.92 Å) and 2 Ba at 2.83 Å", "F2": "2 Ba at 2.57 Å and 2 K at 2.57 Å", "F3": "3 K (1 at 2.64 and 2 at 2.76 Å) and 2 Ba at 2.71 Å"}, "shortest_distances_of_other_pairs_Å": {"K–K": 3.26, "K–Ba": 3.43}, "lowest_mixture_of_other_formulas": [{"formula": "BaF2", "space_group": "Fm-3m", "share_of_atoms": 0.462, "formation_energy_eV_per_atom": -4.183, "structure_is_from": "the Materials Project"}, {"formula": "KF", "space_group": "Fm-3m", "share_of_atoms": 0.308, "formation_energy_eV_per_atom": -2.929, "structure_is_from": "the Materials Project"}, {"formula": "KF2", "space_group": "I4/mmm", "share_of_atoms": 0.231, "formation_energy_eV_per_atom": -2.048, "structure_is_from": "our own calculations"}], "energy_above_that_mixture_meV_per_atom": 81}, "structure": {"cell": {"a": 8.768, "b": 12.945, "c": 4.34}, "sites": [["K", "2a", 0, 0, 0], ["K", "4h", 0.278, 0, 0.5], ["Ba", "4i", 0, 0.2649, 0], ["F", "4j", 0, 0.1249, 0.5], ["F", "4j", 0, 0.3706, 0.5], ["F", "8p", 0.2338, 0.1283, 0]], "relaxed_in": "r²SCAN", "before_relaxation": {"source": "a calculated one from the Alexandria database", "space_group": "Cmmm", "cell": {"a": 8.899, "b": 13.217, "c": 4.407}, "sites": [["K", "2a", 0, 0, 0], ["K", "4h", 0.2812, 0, 0.5], ["Ba", "4i", 0, 0.2644, 0], ["F", "4j", 0, 0.1253, 0.5], ["F", "4j", 0, 0.3695, 0.5], ["F", "8p", 0.2347, 0.1288, 0]]}}, "notes_on_the_results": {"notes": ["Through its 8 F, Ba shares edges with 4 Ba. That count leaves out K.", "The magnetic order is undecided, since the lowest states are too close to rank with confidence.", "The crystal's carriers and moments are those of holes in its anions' p bands. A functional without exact exchange spreads such holes too far, and so can a hybrid on the same symmetric structure. A real crystal would probably trap them, on single anions or in bonds between two, and not be a magnetic metal."]}, "run_times": {"relaxation_and_ground_state": ["The learned potential PET-MAD, first guess at the structure, which DFT may not use (13 atoms): 15 s on 4 vCPUs (AMD EPYC).", "r²SCAN single point, 6 runs (13 atoms): from 16 s (54 k-points, spin-polarised) to 56 s (120 k-points, spin-polarised, light settings) on 4 vCPUs (Intel Xeon), summing to 2.9 min.", "r²SCAN single point, 13 runs (spin-polarised): from 9 s (26 atoms, 60 k-points, light settings) to 1.7 min (26 atoms, 192 k-points) on 16 vCPUs (Intel Xeon), summing to 5.2 min.", "r²SCAN relaxation (13 atoms, 144 k-points, spin-polarised, 5 steps): 7 s on 16 vCPUs (AMD EPYC).", "r²SCAN single point with band energies, 2 runs (13 atoms, 384 k-points, spin-polarised): 14 s (bands at 164 k-points) and 28 s (bands at 21 k-points) on 16 vCPUs.", "Together these used 1.8 vCPU-hours."]}}